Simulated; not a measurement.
{"material": "amorphous Pb₃₆Zr₃₄Al₃₀ oxide", "nominal_atomic_percent": {"Al": 12.05, "O": 59.84, "Pb": 14.46, "Zr": 13.65}, "how_its_cells_were_made": "The learned potential PET-MAD-S 1.6 cooled 6 melts of about 100 atoms (starting temperature 4000 to 4400 K) at 89 to 98 K/ps, with its pressure corrected to DFT's, to 45% of their starting temperature, and then to 300 K in a few ps. VASP, in r²SCAN+rVV10 without spin, then relaxed each glass's atoms and volume at 0 K. Springs kept the hot anions from pairing. So fast a quench leaves more disorder than a real glass has, and the composition may really crystallise or unmix.", "cell": "Number 2 of 6. One cell's values scatter about the glass's.", "atoms_in_the_cell": {"Al": 12, "O": 60, "Pb": 14, "Zr": 14}, "structure": {"method": "A learned potential's quench, last relaxed in r²SCAN+rVV10 by our DFT code.", "cubic_cell_side_angstrom": 11.321, "positions_angstrom": {"Al": [[6.75, 7.61, 7.12], [3.09, 2.3, 9.99], [10.21, 1.97, 1.37], [11.16, 5.06, 7.12], [6.82, 5.08, 7.56], [8.79, 8.36, 9.7], [1.98, 4.14, 5.0], [8.45, 6.32, 4.78], [4.01, 0.19, 3.62], [5.84, 10.29, 5.65], [0.98, 1.76, 3.57], [11.26, 7.8, 8.52]], "O": [[0.04, 3.26, 0.85], [2.47, 5.63, 2.07], [7.46, 5.24, 9.2], [0.92, 4.94, 8.47], [2.06, 3.03, 6.34], [6.71, 1.33, 1.43], [2.88, 4.05, 10.29], [0.03, 9.33, 5.8], [3.86, 9.48, 8.15], [6.68, 3.49, 3.32], [7.4, 8.21, 8.6], [2.55, 1.13, 3.55], [10.01, 9.15, 8.47], [6.14, 8.56, 5.85], [3.76, 1.81, 0.2], [1.36, 2.04, 9.62], [0.94, 5.62, 0.05], [3.65, 4.45, 4.57], [8.68, 11.28, 2.39], [9.5, 7.67, 4.64], [10.08, 7.02, 9.81], [1.69, 7.75, 7.86], [5.21, 5.78, 0.2], [9.3, 4.86, 4.3], [0.88, 5.38, 5.68], [5.19, 1.48, 3.86], [9.06, 9.65, 10.92], [7.32, 6.35, 3.35], [7.79, 7.2, 11.02], [11.25, 1.4, 4.95], [0.05, 0.99, 2.29], [7.61, 6.19, 6.34], [2.24, 7.82, 4.79], [8.3, 1.91, 5.19], [0.4, 6.71, 3.19], [3.54, 10.3, 10.67], [4.03, 10.74, 2.04], [7.71, 4.2, 0.54], [6.54, 0.22, 10.23], [4.07, 1.45, 8.79], [6.96, 10.9, 4.48], [10.1, 3.69, 6.81], [5.24, 8.59, 10.36], [0.91, 3.57, 3.6], [4.22, 10.42, 4.95], [0.87, 8.73, 9.95], [9.28, 2.74, 2.71], [5.62, 6.4, 7.84], [10.62, 6.75, 7.12], [9.78, 5.58, 1.37], [2.9, 7.84, 0.48], [3.61, 6.62, 9.58], [1.21, 9.3, 2.29], [5.85, 11.18, 7.2], [4.37, 7.94, 2.65], [9.41, 1.18, 0.0], [6.63, 9.54, 1.28], [9.99, 3.95, 9.74], [6.46, 3.48, 7.16], [10.17, 0.73, 7.89]], "Pb": [[11.25, 7.96, 0.45], [4.82, 2.21, 6.44], [8.7, 2.45, 8.29], [4.46, 3.34, 2.79], [10.64, 10.4, 3.37], [2.27, 0.23, 0.85], [8.22, 8.1, 1.92], [5.12, 6.75, 4.4], [1.14, 1.25, 7.12], [5.98, 2.5, 11.03], [10.82, 11.08, 9.91], [2.42, 9.63, 6.25], [2.89, 5.78, 7.57], [9.39, 10.23, 6.62]], "Zr": [[8.89, 5.35, 10.7], [3.23, 5.74, 0.13], [8.11, 4.49, 2.47], [0.65, 3.88, 10.19], [2.27, 7.71, 2.77], [7.84, 11.17, 0.52], [0.41, 5.02, 2.0], [2.9, 8.55, 9.66], [5.96, 6.8, 9.94], [9.85, 2.95, 4.91], [7.28, 1.23, 3.48], [0.09, 7.39, 5.23], [4.69, 9.17, 0.99], [5.01, 10.97, 9.02]]}}, "density": {"method": "The volume that VASP's r²SCAN+rVV10 gave after the learned potential's quench.", "known_error": "It was 4% from the measured density (root mean square) in 45 oxide glasses and dense films.", "g_per_cm3": 6.25}, "thermal_conductivity": {"method": "Calculated by the harmonic theory of Allen and Feldman, in r²SCAN+rVV10 without spin, by our plane-wave PAW DFT code. That relaxed the cell's atoms again at its volume, to 0.003 eV/Å, and found its force constants by perturbation theory, at 500 eV and Γ. They were interpolated to 4×4×4 wavevectors, with the long-ranged forces of the Born charges. A mode's diffusivity sums its couplings to the others by the heat flux, and we gave that sum's delta function a Gaussian's standard deviation of 1 meV, which is four spacings of the lower half of the modes. The modes have Bose–Einstein statistics, and the structure is frozen at every temperature. Anharmonicity, the long free paths of sound waves, any electrons' heat and a film's interfaces are left out.", "known_error": "It usually reads low, and it failed its check on films. For about 55 bulk oxide glasses at room temperature, it gave a median 0.8 of the measured value, and 0.65 to 1.1 for eight in ten. About a quarter of those were measured as diffusivities, which we multiplied by our own heat capacities. For 19 oxide and nitride films the median was 0.8 too, but that range was 0.5 to 1.6, and it predicted the changes between one laboratory's films no better than assuming none. In–Zn and In–Ga–Zn oxides read 0.45 to 0.75, and no oxide of Hf or Zr could be checked. Other temperatures are nearly unchecked, and the cold values can be much lower still, as Si₃N₄'s was at 100 K.", "at_300_k_w_per_m_k": 0.655, "along_x_y_and_z_at_300_k_w_per_m_k": [0.662, 0.625, 0.677], "by_temperature_w_per_m_k": {"100 K": 0.323, "150 K": 0.452, "200 K": 0.545, "250 K": 0.609, "300 K": 0.655, "400 K": 0.71, "500 K": 0.74, "600 K": 0.758}}, "dielectric_response": {"method": "Perturbation theory in r²SCAN+rVV10 by our DFT code, on a shifted 2×2×2 mesh, with the ions' part from the harmonic modes at Γ. One soft mode can dominate that part in a cell.", "known_error": "These weren't themselves checked against measurements. In 356 oxide cells both constants were a median 2% above those of a method in VASP, whose static constant erred by about 25% against measured oxides. That one was 1.6 to 1.8 times too high for five of nine films with much La or Zr, and only 0.4 to 0.6 of the four highest measured constants, those of Nb₂O₅, SrTa₂O₆, LaLuO₃ and a bismuth borate.", "electronic_dielectric_constant": 4.46, "static_dielectric_constant": 21.2, "mean_born_charges_e": {"Al": 2.88, "O": -2.43, "Pb": 3.03, "Zr": 4.92}}, "run_times": ["r²SCAN+rVV10 relaxation, perturbation theory with a field and Allen–Feldman sums in our DFT code (100 atoms): 568 s on 16 vCPUs (AMD EPYC)."]}